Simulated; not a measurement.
{"formula": "Cs3Rb2ReO6", "space_group": "C2/m", "property": "band gap", "method": {"name": "HSE06, without phonons or spin–orbit coupling, but for the values that name the coupling", "program": "dft", "known_error": "In our tests on 25 oxides of early transition metals to which it gave 2 to 4 eV, HSE06 missed the measured gap, mostly an edge of absorption, by 0.4 eV on average, and was usually too wide."}, "notes": ["HSE06's band edges were sought on its k-mesh, at points where the ground state's bands lie at or near their edges, and where its own levels pointed to a narrower gap. So a place that symmetry doesn't fix is usually taken from those bands, and is only rough.", "The change that spin–orbit coupling makes to the gap is from HSE06 made self-consistent with it.", "Coordinates of k are in the reciprocal axes of the conventional cell."], "structure": {"cell": {"a": 6.706, "b": 11.617, "c": 6.676, "beta": 108.83}, "sites": [["Cs", "2a", 0, 0, 0], ["Cs", "4g", 0, 0.3321, 0], ["Rb", "4h", 0, 0.1667, 0.5], ["Re", "2d", 0, 0.5, 0.5], ["O", "4i", 0.3284, 0, 0.6792], ["O", "8j", 0.1734, 0.3846, 0.671]], "relaxed_in": "r²SCAN", "starting_structure": "a calculated one from the Open Quantum Materials Database"}, "values": {"band_gap_eV": 3.59, "gap_type": "indirect, but nearly direct", "valence_top_at": "near k = (0.15, 0.03, 0.31)", "conduction_bottom_at": "zone-boundary point k = (0, 1, 0)", "least_direct_gap_eV": 3.62, "least_direct_gap_at": "zone-boundary point k = (0, 1, 0)", "band_gap_with_spin_orbit_eV": 3.55, "gap_type_with_spin_orbit": "indirect", "least_direct_gap_with_spin_orbit_eV": 3.58}, "ground_state": {"method": "r²SCAN", "program": "dft", "energy_above_hull_meV_per_atom": 0, "band_gap_eV": 2.66, "band_gap_with_spin_orbit_eV": 2.62, "magnetic_order": "none"}, "run_times": {"this_property": ["HSE06 single point with band energies, 2 runs (12 atoms): 13 s (3×3×3 k-mesh, bands at 2 k-points) and 24 s (36 k-points, bands at 5 k-points) on 16 vCPUs (Intel Xeon).", "HSE06+SOC single point with band energies (12 atoms, 3×3×3 k-mesh, bands at 2 k-points): 94 s on 16 vCPUs (Intel Xeon).", "Together these used 35 vCPU-minutes."]}}